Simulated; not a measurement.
{"formula": "Ta3Ru5B2", "space_group": "P4/mbm", "property": "plasma frequency and Fermi velocity", "method": {"name": "r²SCAN", "program": "The DFT code and BoltzTraP2 26.3.1", "known_error": "In our tests on 28 metals, its plasma frequencies missed the measured ones by 13% in the median and were mostly too high, most of all in the magnets Fe and FeSn, at 1.7 and 2.6 times the measured."}, "notes": ["BoltzTraP2 interpolated the bands from 220 irreducible k-points. The sums over the Fermi surface are at 300 K, without spin–orbit coupling. The plasma frequency is Drude's, unscreened. All electrons are taken to have one mean free path λ, which isn't calculated. Correlations that make electrons heavier are left out."], "caution": "Some of these results are doubtful; see the notes after them.", "structure": {"cell": {"a": 9.395, "c": 2.994}, "sites": [["Ta", "2a", 0, 0, 0], ["Ta", "4g", 0.1763, 0.6763, 0], ["Ru", "2c", 0, 0.5, 0.5], ["Ru", "8j", 0.0712, 0.2182, 0.5], ["B", "4g", 0.3787, 0.8787, 0]], "relaxed_in": "r²SCAN", "starting_structure": "a calculated one from the Materials Project"}, "values": {"plasma_frequency_eV": 2.63, "rms_fermi_velocity_1e5_m_per_s": 5.37, "resistivity_times_mean_free_path_1e-16_ohm_m2": 40.9, "lowest_plasma_frequency_eV": 0.83, "highest_plasma_frequency_eV": 4.4, "resistivity_times_mean_free_path_along_best_axis_1e-16_ohm_m2": 15.3, "resistivity_times_mean_free_path_along_worst_axis_1e-16_ohm_m2": 249}, "ground_state": {"method": "r²SCAN", "program": "dft", "energy_above_hull_meV_per_atom": 0, "magnetic_order": "none"}, "notes_on_the_results": {"notes": ["The plasma frequency is 0.83 eV in the ab plane and 4.40 along c, with a root mean square of 2.63.", "The resistivity times λ is 249 × 10⁻¹⁶ Ω m² in the ab plane and 15.3 along c, with a harmonic mean of 40.9.", "Its free electrons move almost only along one direction. Such a metal often opens a gap by a Peierls distortion, which needs a larger cell or less symmetry than the relaxation allows."]}, "run_times": {"this_property": ["r²SCAN single point with band energies, 5 runs (20 atoms, 162 k-points): from 12 s (bands at 45 k-points) to 77 s (bands at 220 k-points) on 16 vCPUs, summing to 2.7 min.", "BoltzTraP2, band interpolation and Boltzmann transport, 3 runs (20 atoms, 10 bands): from 3 s (45 irreducible k-points) to 3 s (220 irreducible k-points) on 4 vCPUs (Intel Xeon), summing to 9 s.", "Together these used 43 vCPU-minutes."]}}